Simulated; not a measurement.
{"formula": "FrCuPuTe3", "space_group": "Cmcm", "property": "electric field gradients and quadrupole couplings", "method": {"name": "r²SCAN+rVV10", "program": "dft", "known_error": "In our tests on 74 crystals, none a known magnet or with a U, 83 quadrupole couplings lay typically 10% from the measured ones, but small ones can be far off, and in four salts with nearly degenerate d orbitals Fe's Mössbauer splittings were mostly 1.6 to 3 times too large."}, "notes": ["The gradients are for atoms at rest. Vzz is the tensor's principal value of largest size. A coupling is the size of eQVzz/h, for the isotope's tabulated quadrupole moment Q (Stone, IAEA, INDC(NDS)-0833, 2021). A site's number counts its element's sites in the structure's order.", "Spin–orbit coupling is left out, which can move the gradients at and beside Pu and Te. In our tests it moved some heavy elements' by next to nothing, and Bi's in Bi₂Se₃ by over half.", "We haven't compared a gradient at Fr with measurement, so the known error doesn't cover it.", "The remaining notes are on the crystal's structure and ground state.", "Nearly all the compounds of Fr from which the hull is built are copies of like elements' compounds, so a missing competing phase is likelier than usual.", "A partly filled 5f shell has several states in r²SCAN, and a calculation can end in one that is up to 0.1 eV per atom above the lowest, with another gap and another ranking of the magnetic orders.", "Spin–orbit coupling, which is left out, splits the 5f bands of plutonium, and may change the band gap markedly.", "r²SCAN+rVV10 can choose the wrong magnetic order, or give one to a crystal that really has none."], "caution": "The crystal's structure or ground state is in some doubt; see the notes after the results.", "values": {"sites": {"Fr": {"Vzz_1e21_V_per_m2": 11.9, "asymmetry": 0.7}, "Cu": {"Vzz_1e21_V_per_m2": -0.127, "asymmetry": 0.72, "isotope": "63Cu", "quadrupole_coupling_size_MHz": 0.675, "highest_NQR_line_MHz": 0.366}, "Pu": {"Vzz_1e21_V_per_m2": null}, "Te1": {"Vzz_1e21_V_per_m2": 16.9, "asymmetry": 0.5}, "Te2": {"Vzz_1e21_V_per_m2": 12.1, "asymmetry": 0.08}}}, "structure": {"cell": {"a": 4.383, "b": 16.986, "c": 11.443}, "sites": [["Fr", "4c", 0, 0.2582, 0.25], ["Cu", "4c", 0, 0.5344, 0.25], ["Pu", "4a", 0, 0, 0], ["Te", "4c", 0, 0.9444, 0.25], ["Te", "8f", 0, 0.3812, 0.5604]], "relaxed_in": "r²SCAN+rVV10", "starting_structure": "a guess, made by putting other elements into another crystal's structure, with its cell estimated from like compounds, by learned potentials and a fit to DFT's volumes"}, "ground_state": {"method": "r²SCAN+rVV10", "program": "dft", "energy_above_hull_meV_per_atom": 0, "magnetic_order": "antiferromagnetic"}, "notes_on_the_results": {"notes": ["In 10²¹ V/m², Vzz comes out as −10.8 (asymmetry 0.78) at Pu. That isn't given as a value, since the f shell may be partly filled, and this calculation can't be relied on for which of its orbitals are filled.", "By Löwdin's projections, Cu's d orbitals hold 9.77 electrons, and dxy + dx²−y² − (dxz + dyz)/2 − dz² is −0.02, with z along the axis of Vzz. These counts move charge from anions to cations, so they compare only between sites with like neighbours, and to about 0.03 electron. A positive imbalance makes Vzz more positive, but uneven p orbitals, which aren't counted, often outweigh it.", "The gradients are those of the magnetic state, whose order, uneven filling of the orbitals or slight distortion can give a site a gradient or an asymmetry that the structure's symmetry forbids. Where it makes a site's atoms differ, the largest is given. Vzz runs from −0.127 to −0.030 at Cu. An NQR line leaves out the hyperfine field of that order, which would split it.", "The remaining notes are on the crystal's structure and ground state.", "The ground state's moments on plutonium are the spins alone, without the orbital moments that spin–orbit coupling brings. The real moments on plutonium, and their order, may be quite different, or they may vanish.", "In r²SCAN+rVV10, a gap as narrow as this crystal's is often half the real one, or less."]}, "run_times": {"this_property": ["r²SCAN+rVV10 single point with electric field gradients (48 atoms, 48 k-points, spin-polarised): 27 min on 32 vCPUs (Intel Xeon).", "r²SCAN+rVV10 single point (48 atoms, 48 k-points, spin-polarised): 15 min on 32 vCPUs (Intel Xeon).", "Together these used 23 vCPU-hours."]}}